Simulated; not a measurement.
{"formula": "Fe3Ni3P2", "space_group": "C2", "property": "relaxed structure and formation energy", "method": {"name": "r²SCAN", "program": "dft", "known_error": "On magnetic metals in our tests, it missed measured formation enthalpies by 0.08 eV per atom and volumes by 2% on average. Its competing phases and elements may have used any of our builds. Put on one zero, their energies agreed within 0.13 meV per atom in nine of ten, but about one magnetic run in fifty ended in another state."}, "notes": ["A learned potential took the relaxation's first steps, and DFT finished it. No distortion of lower symmetry was looked for, except any that an order of spins or orbitals brings, so the crystal may be unstable against one.", "The hull is built from a list of measured and predicted phases of these elements, in the same method. Most of those were relaxed by a learned potential and then loosely by DFT, which in a few left the potential's cell as it was.", "In our tests the cohesive energies of 22 transition metals missed by 0.4 eV per atom on average, and a compound carries its elements' errors in proportion.", "The states at the Fermi level are averaged over about 0.1 eV.", "A label such as Fe1 counts that element's sites, in the structure's order.", "The formation energy is relative to ferromagnetic bcc Fe, ferromagnetic fcc Ni and black P (measured enthalpies usually start from red P or else from white P, which lies higher).", "Our list of phases has no other structure of this formula, so none was compared.", "The relaxed crystal is itself among the listed phases, one from the Materials Project.", "r²SCAN puts the magnetic metals Cr, Fe and Co too low in energy beside many of their compounds, so one that has been made can seem unstable, most of all where that element is among its competing phases. In our tests, the formation energies of CoSb, Co₂P, Zr₂Co, HfCo₂, FeGe, FeSi and Cr₃Si lay about 0.1 to 0.2 eV per atom above measured ones, but those of Pt's alloys with Cr or Fe (CrPt₃, FePt, FePt₃ and Fe₃Pt) lay about as far below.", "r²SCAN can give a metal moments that are too large, or that the real one lacks, and can choose the wrong order."], "structure": {"cell": {"a": 12.639, "b": 4.437, "c": 8.928, "beta": 134.71}, "sites": [["Fe", "4c", 0.0326, 0, 0.1757], ["Fe", "4c", 0.0772, 0.1934, 0.6849], ["Fe", "4c", 0.1073, 0.7536, 0.5278], ["Ni", "4c", 0.1353, 0.4531, 0.1037], ["Ni", "4c", 0.1687, 0.7139, 0.888], ["Ni", "4c", 0.2204, 0.2351, 0.5539], ["P", "4c", 0.0507, 0.4947, 0.2591], ["P", "4c", 0.2072, 0.9566, 0.1557]], "relaxed_in": "r²SCAN", "before_relaxation": {"source": "a calculated one from the Materials Project", "space_group": "C2", "cell": {"a": 12.672, "b": 4.398, "c": 8.963, "beta": 134.88}, "sites": [["Fe", "4c", 0.033, 0, 0.1701], ["Fe", "4c", 0.0756, 0.2064, 0.6834], ["Fe", "4c", 0.1061, 0.7463, 0.5282], ["Ni", "4c", 0.1367, 0.4566, 0.1058], ["Ni", "4c", 0.1701, 0.7253, 0.8899], ["Ni", "4c", 0.2201, 0.2294, 0.5505], ["P", "4c", 0.0468, 0.4937, 0.257], ["P", "4c", 0.2087, 0.9606, 0.1604]]}}, "values": {"formation_energy_eV_per_atom": -0.365, "energy_above_hull_meV_per_atom": 4, "cohesive_energy_eV_per_atom": 4.71, "band_gap_eV": 0.0, "states_at_fermi_level_per_eV_per_atom": 0.44, "unenhanced_sommerfeld_coefficient_mJ_per_K2_per_mol_of_atoms": 1.03, "density_g_per_cm3": 7.57, "volume_Å3_per_atom": 11.12, "magnetic_order": "antiferromagnetic", "kind_of_order_is_decided_in_this_method": true, "net_moment_μB_per_formula_unit": 0.0, "dimensions_of_bonding": 3, "is_polar": true, "nearest_neighbours_Å": {"Ni–P": 2.19, "Fe–P": 2.27}, "neighbours": {"Fe1": "4 P at 2.28 to 2.34 Å, 5 Ni (2 at 2.52, 1 at 2.62 and 2 at 2.71 Å) and 3 Fe (1 at 2.58, 1 at 2.62 and 1 at 2.79 Å)", "Fe2": "2 P at 2.32 and 2.41 Å, 6 Fe (4 at 2.38 to 2.58 and 2 at 3.00 to 3.01 Å) and 6 Ni at 2.49 to 2.87 Å", "Fe3": "2 P at 2.27 and 2.43 Å, 6 Fe at 2.39 to 3.01 Å and 6 Ni at 2.49 to 2.79 Å", "Ni1": "4 P at 2.28 to 2.33 Å, 4 Ni at 2.49 to 2.65 Å and 4 Fe (1 at 2.67, 2 at 2.71 and 1 at 2.87 Å)", "Ni2": "3 P (1 at 2.19, 1 at 2.29 and 1 at 2.34 Å), 6 Fe at 2.49 to 2.79 Å and 4 Ni (1 at 2.52, 1 at 2.65 and 2 at 2.71 Å)", "Ni3": "3 P (1 at 2.22, 1 at 2.28 and 1 at 2.34 Å), 7 Fe at 2.49 to 2.77 Å and 3 Ni (1 at 2.53 and 2 at 2.72 Å)", "P1 and P2": "5 Ni at 2.19 to 2.34 Å and 4 Fe at 2.27 to 2.43 Å"}, "lowest_mixture_of_other_formulas": [{"formula": "Fe4Ni5P3", "space_group": "P1", "share_of_atoms": 0.9, "formation_energy_eV_per_atom": -0.381, "structure_is_from": "the Materials Project"}, {"formula": "Fe3P", "space_group": "I-4", "share_of_atoms": 0.1, "formation_energy_eV_per_atom": -0.264, "structure_is_from": "the Materials Project"}], "energy_above_that_mixture_meV_per_atom": 4}, "notes_on_the_results": {"notes": ["Through its 4 P, Fe1 shares edges with 1 Fe and 6 Ni, and corners with 10 Fe (Fe–P–Fe 67 to 149°) and 8 Ni. Through their 2 P, Fe2 and Fe3 each share an edge with 1 Ni, and corners with 6 Fe (Fe–P–Fe 67 to 140°) and 8 Ni. Through its 4 P, Ni1 shares edges with 4 Fe and 3 Ni, and corners with 8 Fe and 10 Ni (Ni–P–Ni 72 to 146°). Through their 3 P, Ni2 and Ni3 each share edges with 2 Fe and 1 Ni, and corners with 8 Fe and 10 Ni (Ni–P–Ni 72 to 143°)."]}, "run_times": {"relaxation_and_ground_state": ["The learned potential PET-OMat, first guess at the structure, which DFT may not use (16 atoms): 9 s on 4 vCPUs (AMD EPYC).", "r²SCAN single point, 27 runs (spin-polarised): from 11 s (16 atoms, 180 k-points, light settings) to 99 s (32 atoms, 288 k-points) on 16 vCPUs, summing to 19 min.", "r²SCAN single point, 31 runs: from 25 s (16 atoms, 180 k-points, light settings) to 16 min (16 atoms, 576 k-points, spin-polarised) on 4 vCPUs, summing to 83 min.", "r²SCAN relaxation, 4 runs (spin-polarised): from 40 s (16 atoms, 225 k-points, 6 steps) to 4.6 min (32 atoms, 108 k-points, 6 steps) on 16 vCPUs, summing to 7.9 min.", "r²SCAN single point with band energies (32 atoms, 288 k-points, bands at 178 k-points, spin-polarised): 10 s on one H100 GPU.", "Together these used 13 vCPU-hours and 10 s of an H100."]}}